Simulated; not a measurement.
{"material": "amorphous As₁₆Sb₁₀Te₄₈.₈Se₂₅.₂", "family": "chalcogenide glasses", "design": {"Ge": 0, "As": 16, "Sb": 10, "Si": 0, "Ga": 0, "chalcogens": {"Te": 66, "Se": 34}}, "nominal_atomic_percent": {"As": 16, "Sb": 10, "Te": 48.84, "Se": 25.16}, "method": "One small cell of this glass, which a learned potential quenched from the melt. r²SCAN-D3 in the DFT code relaxed the atoms without spin, in a cell whose volume the potential had set, and HSE06 was run on the result. A gap lies between a cell's highest filled and lowest empty levels at Γ. The gap without tail states leaves about four orbitals per hundred atoms out of each band. The formation energy is from the elements' crystals, with no correction. The quench is many orders of magnitude faster than any real melt's, and the glass has no hydrogen or pores, so a deposited film may be denser or lighter. This composition may crystallise or unmix when it is really melted. In tests r²SCAN-D3 lowered the potential's resting cells by 20 to 75 meV/atom, so the potential's structures are approximate. No glass with Sb and without Ge was compared with measurements. In such selenides this potential has given Sb four Se at 2.72 Å, where measured Ge–Ga–Sb–Se glasses have three at 2.58 Å, so this network may be its artefact.", "check_against_measurements": "None of these values has been checked against measurements.", "atoms_in_the_cell": {"As": 14, "Sb": 8, "Se": 20, "Te": 40}, "shows_crystalline_order": false, "formation_energy_ev_per_atom": 0.042, "r2scan_gap_ev": 0.387, "r2scan_gap_without_tail_states_ev": 0.913, "hse06_gap_ev": 0.586, "hse06_gap_without_tail_states_ev": 1.235, "relaxation": {"converged": true, "steps": 17, "energy_change_ev": -2.5, "largest_force_left_ev_per_angstrom": 0.043}, "structure_from_the_learned_potential": {"cubic_cell_side_angstrom": 13.944, "positions_angstrom": {"As": [[1.651, 9.127, 4.106], [10.914, 10.098, 9.651], [12.52, 2.245, 5.226], [2.682, 7.731, 9.92], [0.591, 1.024, 7.69], [2.912, 8.856, 6.299], [12.201, 13.01, 10.772], [10.024, 5.672, 13.176], [7.284, 13.024, 10.001], [8.372, 6.725, 11.518], [13.641, 0.988, 3.344], [11.812, 4.152, 3.822], [5.723, 10.24, 1.654], [9.679, 12.873, 7.656]], "Sb": [[3.545, 13.763, 3.204], [12.092, 9.201, 2.872], [5.149, 11.374, 7.693], [7.152, 13.393, 5.172], [0.756, 1.874, 11.034], [9.192, 3.601, 4.06], [6.184, 6.436, 8.283], [12.762, 7.505, 11.998]], "Se": [[8.356, 11.29, 6.44], [6.782, 7.224, 13.275], [6.302, 1.749, 3.579], [4.977, 8.422, 9.643], [2.76, 5.581, 11.19], [2.563, 11.023, 7.34], [5.054, 12.175, 10.183], [7.09, 5.046, 10.464], [0.217, 13.491, 12.075], [12.796, 1.801, 9.218], [10.694, 7.975, 13.542], [13.177, 6.937, 2.093], [11.897, 5.041, 11.8], [13.449, 9.497, 5.077], [8.304, 8.124, 7.872], [5.22, 13.859, 6.907], [8.991, 0.885, 6.446], [2.45, 1.071, 9.221], [11.75, 7.876, 9.613], [11.519, 10.921, 11.841]], "Te": [[8.646, 6.052, 2.804], [10.095, 0.86, 12.645], [12.115, 12.543, 6.606], [9.883, 7.659, 4.792], [1.533, 9.798, 11.169], [8.093, 9.653, 2.674], [0.708, 3.294, 6.328], [8.439, 12.4, 2.18], [1.3, 7.323, 7.673], [10.634, 4.547, 7.896], [1.571, 2.754, 2.568], [7.137, 4.155, 0.427], [8.206, 9.563, 9.952], [3.871, 4.494, 8.357], [6.861, 1.687, 10.149], [12.115, 12.71, 0.823], [2.712, 12.841, 0.656], [8.158, 12.703, 12.487], [13.543, 11.601, 8.817], [5.613, 7.527, 5.43], [4.823, 3.175, 6.103], [13.925, 3.476, 0.391], [4.414, 3.962, 1.049], [9.566, 2.187, 10.246], [4.807, 0.196, 13.335], [2.924, 8.867, 13.627], [7.816, 1.57, 1.487], [1.796, 6.306, 13.486], [0.064, 10.746, 1.232], [4.749, 11.33, 4.082], [6.721, 9.796, 12.936], [8.193, 4.327, 6.699], [4.456, 7.994, 2.069], [10.972, 12.781, 3.369], [11.949, 6.288, 6.173], [11.426, 2.837, 1.475], [1.162, 13.173, 4.644], [4.642, 5.246, 4.23], [1.294, 6.551, 3.546], [3.799, 2.663, 12.572]]}}, "structure_relaxed_by_dft": {"cubic_cell_side_angstrom": 13.944, "positions_angstrom": {"As": [[1.459, 9.131, 4.032], [10.683, 10.066, 9.771], [12.481, 2.163, 5.553], [2.43, 7.777, 9.693], [0.794, 0.985, 7.994], [2.794, 8.815, 6.163], [12.399, 12.854, 10.713], [10.124, 5.593, 12.954], [7.033, 13.211, 9.709], [8.539, 6.763, 11.307], [13.472, 1.104, 3.467], [11.639, 4.016, 4.135], [5.686, 10.394, 1.821], [9.602, 12.813, 7.58]], "Sb": [[3.43, 13.779, 3.329], [11.822, 9.125, 2.864], [5.143, 11.396, 7.538], [7.277, 13.2, 4.873], [0.679, 1.757, 11.431], [9.02, 3.435, 4.301], [6.184, 6.512, 8.221], [12.617, 8.126, 12.286]], "Se": [[8.654, 11.108, 6.24], [6.974, 7.176, 13.063], [6.301, 1.391, 3.296], [4.67, 8.449, 9.298], [2.611, 5.7, 11.036], [2.585, 11.064, 7.046], [4.814, 12.329, 9.958], [7.11, 5.155, 10.329], [0.405, 13.135, 12.123], [12.845, 1.438, 9.492], [10.477, 7.821, 13.814], [13.048, 6.922, 1.981], [12.233, 5.274, 11.919], [13.238, 9.477, 5.015], [8.173, 8.226, 8.021], [5.4, 13.85, 6.644], [9.161, 0.73, 6.113], [2.536, 1.54, 9.609], [11.454, 7.84, 9.895], [11.456, 10.741, 11.949]], "Te": [[8.695, 5.857, 2.876], [10.646, 1.066, 12.853], [12.164, 12.935, 6.87], [9.848, 7.46, 5.056], [1.512, 9.754, 11.059], [7.992, 9.636, 2.831], [0.697, 3.252, 6.611], [8.798, 12.195, 1.869], [0.906, 7.649, 7.549], [10.694, 4.503, 8.104], [1.281, 2.975, 2.822], [7.315, 4.217, 0.59], [7.968, 9.825, 10.193], [4.148, 4.343, 8.207], [6.785, 1.765, 10.452], [12.676, 12.881, 0.964], [2.784, 12.824, 0.736], [8.231, 12.411, 11.92], [13.523, 11.452, 8.763], [6.159, 7.609, 5.458], [5.119, 3.491, 5.785], [13.792, 3.66, 0.477], [4.629, 4.043, 1.218], [9.495, 2.153, 10.509], [4.727, 0.209, 13.279], [3.222, 8.898, 13.425], [7.964, 1.462, 1.371], [1.756, 6.6, 13.266], [13.619, 10.26, 0.897], [4.653, 11.29, 4.085], [7.158, 9.841, 13.002], [8.172, 4.173, 6.943], [4.783, 7.959, 1.748], [11.127, 12.596, 3.27], [11.925, 5.896, 6.043], [11.194, 2.828, 1.111], [0.959, 13.143, 4.589], [4.428, 5.777, 4.331], [1.073, 6.504, 3.6], [3.791, 2.766, 12.841]]}}, "run_times": ["a learned potential's quench at 0.5 K/ps in LAMMPS, 4 melts to a run, 4 runs (399 to 401 atoms): 4,709 to 5,211 s each on 4 vCPUs (AMD EPYC).", "a learned potential's quench of 6 small cells in LAMMPS (78 atoms): 169 s on 4 vCPUs (AMD EPYC).", "r²SCAN-D3 relaxation, 6 runs (78 to 82 atoms): 190 to 828 s each on 16 vCPUs (Intel Xeon).", "r²SCAN-D3 single point, 6 runs (78 to 82 atoms): 15 to 31 s each on 16 vCPUs (Intel Xeon).", "HSE06 single point, 6 runs (78 to 82 atoms): 45 to 78 s each on 16 vCPUs (Intel Xeon)."]}